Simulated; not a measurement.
{"formula": "Mg6TiO8", "space_group": "Fm-3m", "property": "point defect", "of": {"defect": "Nb on Ti's site"}, "method": {"name": "r²SCAN supercell at one k-point, searched from several starting structures in PBEsol, relaxed in VASP, given its energies by single points in our DFT code, corrected for its size, and set against HSE06's band edges", "program": "VASP 6.6.1 for the supercells' structures, with our DFT code for their energies, our DFT code for the band edges and the permittivity, and pydefect 0.10.1 for the correction", "known_error": "Twenty donors' levels were 0.15 eV from measured ones on average, but the seven deeper than 0.1 eV were 0.4 off and the worst 1.4; formation energies were 0.5 eV off for Schottky and Frenkel pairs, nearly all in halides, and a like calculation of neutral oxygen vacancies was 0.8 eV off. All those tests but the oxygen vacancies' had VASP's energies for the supercells, and not our DFT code's. The cells weren't relaxed again in our DFT code, which would usually change the energies only slightly. A capture's relaxation and emission peak are more sensitive to that."}, "notes": ["Charges from +1 to −1 were calculated, in a supercell of 90 atoms whose images lie 10.3 Å apart. There, at one mean-value k-point, away from Γ, VASP relaxed ten defect structures with PBEsol, and then, with r²SCAN, the best at each charge that the defect held. A relaxation stops, often at its first step in the second functional, once it is predicted to gain under 4 meV more in the first or 8 meV in the second, and that gain is counted. One that runs out of steps may have up to 50 meV left. The size correction (after Kumagai and Oba) uses a static permittivity of 11.9.", "Only the nearest neighbours are listed, so longer bonds may be left out. In such a compound of Ti, HSE06's gap may be too wide as well as too narrow, and the levels' depths err with it. The edges' error also passes into the formation energies of charged states, and of those with a shallow or localised carrier.", "The remaining notes are on the crystal's structure and ground state.", "In a wide-gap oxide of Ti, V, Nb, Ta, Mo or W, the gap in r²SCAN is typically 0 to 15% below the measured edge of absorption, by our tests."], "caution": "Some of these results are doubtful; see the notes after them.", "structure": {"cell": {"a": 8.427}, "sites": [["Mg", "24d", 0, 0.25, 0.25], ["Ti", "4a", 0, 0, 0], ["O", "8c", 0.25, 0.25, 0.25], ["O", "24e", 0.2319, 0, 0]], "relaxed_in": "r²SCAN", "starting_structure": "a calculated one, made by putting other elements into a structure from the Materials Project or the Crystallography Open Database and relaxing it with the learned potential PET-OMat"}, "values": {"host_band_gap_eV": 5.47, "stable_charges": [1, 0], "further_charges_may_be_stable": true, "transition_levels": [{"charges": "+1/0", "above_valence_band_eV": 4.53, "below_conduction_band_eV": 0.94}], "formation_energy_with_fermi_level_at_valence_band_top_eV": {"+1": -2.95, "0": 1.58}, "formation_energy_with_fermi_level_in_mid_gap_eV": -0.21, "growth_for_these_energies": {"favours_the_defect": "most", "chemical_potentials_from_elements_at_0_K_eV": {"Nb": -0.71, "Ti": -2.33}, "in_equilibrium_with": ["the phases into which the crystal would decompose, in its place", "solid MgO from the Materials Project", "solid MgTiO₃ from the Materials Project", "solid MgNb₂O₄ from our own calculations", "solid Mg₄Nb₂O₉ from the Materials Project"]}, "unpaired_electrons": {"+1": 0, "0": 1}, "capture_of_a_carrier": {"charge_before": 0, "captures": "hole", "zero_phonon_line_eV": 4.53, "relaxation_energy_eV": 1.05, "mean_phonon_energy_meV": 79, "huang_rhys_factor": 13.2, "classical_barrier_to_nonradiative_capture_eV": 2.88, "emission_peak_if_radiative_eV": 3.48, "emission_width_at_300_K_eV": 0.71}}, "ground_state": {"method": "r²SCAN", "program": "our DFT code", "energy_above_hull_meV_per_atom": 32, "magnetic_order": "none"}, "notes_on_the_results": {"notes": ["Aligned by the mean electrostatic potential, HSE06's valence-band top lies 0.80 eV below r²SCAN's, and its conduction-band bottom 0.55 eV above r²SCAN's, whose gap is 4.12 eV with the supercell's settings. Unless it is said below, a deep level stays put while those edges move, so its depth changes by that edge's shift.", "The formation energies and levels are from single points in our DFT code with r²SCAN, at the same k-point, on the structures that VASP relaxed: the perfect cell's and the defect's at charges of +1 and 0. The elements' energies are our DFT code's too, as the chemical potentials are. The structures, the spins, the orbitals that decide which states count and the relaxation that follows a capture are VASP's. So are r²SCAN's own gap and band edges above, and the energy by which the perfect crystal traps a carrier, which therefore compares only roughly with the energies here. Any other structure's energy is VASP's, plus the two codes' difference at the nearest of those charges.", "At a charge of +1, it has 6 O at 1.99 Å, where Ti had 6 O at 1.95 Å. At a charge of 0, with one unpaired electron and 82% of the atoms' spin on one Nb, it has 6 O at 2.00 to 2.08 Å, where Ti had 6 O at 1.95 Å.", "These energies put the crystal 32 meV per atom above its competing phases of other formulas, so it is taken as level with them, which narrows the chemical potentials' range or fixes them.", "At a charge of 0 the defect can capture a hole from the valence-band top, which frees 4.53 eV. The atoms then move, by 1.0 amu^½ Å in mass-weighted distance, and give 1.05 eV to phonons, so the emission peaks at 3.48 eV. Of that relaxation, 0.44 eV is the correction for the cell's size, mostly for the ions' polarisation beyond it. The motion and its forces are only those within the cell. By the forces that set off that motion, the phonons' mean energy is 79 meV, and so the Huang–Rhys factor is 13. That makes the band 0.68 eV wide at half its height in the cold, and 0.71 eV at 300 K. The two states' parabolas cross 2.9 eV up, which is the classical barrier to capture without light. Any error in HSE06's gap passes into these energies. Stiff modes rule the phonons' mean energy, so the Huang–Rhys factor is a lower bound. This isn't the light of a transition within Nb's own d or f shells, which wasn't calculated. The hole is taken from its band's edge, though by this method it first traps itself in this crystal, by 0.58 eV, which would lower the zero-phonon line by as much. In our tests in GaN, this method's emission peaks were 0.15 to 0.9 eV too low.", "Where Nb has a partly filled d or f shell, its levels are less sure, since r²SCAN misplaces such a shell. At a charge of −1 the extra electrons spread widely from each of the search's usual starting structures that settled in PBEsol, whose conduction band lies too low. A DX centre isn't ruled out.", "O₂ is taken as no richer than at 1000 K and 1 bar, and all else is at 0 K. With the Fermi level less than 2.95 eV above the valence-band top its energy is below zero, so it would form until it had pushed the Fermi level back."]}, "run_times": {"this_property": ["Our DFT code, r²SCAN single point, 4 runs: from 7 s (15 atoms, 4×4×4 k-mesh) to 63 s (90 atoms, 1 k-point, spin-polarised) on 4 vCPUs, summing to 1.7 min.", "Our DFT code, HSE06 single point with band energies (15 atoms, 4×4×4 k-mesh, bands at 1 k-point): 16 s on 16 vCPUs (AMD EPYC).", "Our DFT code, r²SCAN single point with band energies (15 atoms, 5×5×5 k-mesh, bands at 4 k-points): 6 s on 4 vCPUs (AMD EPYC).", "Our DFT code, r²SCAN DFPT Γ-point phonons, permittivity and Born charges with their ground state (15 atoms, 4×4×4 k-mesh, further k-points of its own for the field's response): 20 s on 16 vCPUs (AMD EPYC).", "pydefect, finite-size charge corrections, 12 runs: 2 to 4 s each on 4 vCPUs, summing to 30 s.", "Its runs, timed or not, include those on the perfect crystal, and any on an element, but not those behind its hull of competing phases."]}}